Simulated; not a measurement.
{"formula": "YVFe4", "space_group": "F-43m", "property": "electric field gradients and quadrupole couplings", "method": {"name": "r²SCAN", "program": "dft", "known_error": "In our tests on 74 crystals, none a known magnet or with a U, 83 quadrupole couplings lay typically 10% from the measured ones, but small ones can be far off, and in four salts with nearly degenerate d orbitals Fe's Mössbauer splittings were mostly 1.6 to 3 times too large."}, "notes": ["The gradients are for atoms at rest. Vzz is the tensor's principal value of largest size.", "The gradients are those of the magnetic state, whose order, uneven filling of the orbitals or slight distortion can give a site a gradient or an asymmetry that the structure's symmetry forbids. Where it makes a site's atoms differ, the largest is given.", "The remaining notes are on the crystal's structure and ground state.", "r²SCAN puts the magnetic metals Cr, Fe and Co too low in energy beside many of their compounds, so one that has been made can seem unstable, most of all where that element is among its competing phases.", "r²SCAN can give a metal moments that are too large, or that the real one lacks, and can choose the wrong order."], "structure": {"cell": {"a": 7.087}, "sites": [["Y", "4a", 0, 0, 0], ["V", "4c", 0.25, 0.25, 0.25], ["Fe", "16e", 0.6242, 0.6242, 0.6242]], "relaxed_in": "r²SCAN", "starting_structure": "a calculated one from the Alexandria database"}, "values": {"sites": {"Y": {"Vzz_1e21_V_per_m2": 0.0}, "V": {"Vzz_1e21_V_per_m2": 0.0}, "Fe": {"Vzz_1e21_V_per_m2": -8.34, "asymmetry": 0.0, "Vzz_axis": "along ⟨111⟩"}}}, "ground_state": {"method": "r²SCAN", "program": "dft", "energy_above_hull_meV_per_atom": 115, "magnetic_order": "ferrimagnetic"}, "notes_on_the_results": {"notes": ["Among the atoms of Fe, Vzz lies along 4 different directions.", "By Löwdin's projections, Fe's d orbitals hold 6.76 electrons, and dxy + dx²−y² − (dxz + dyz)/2 − dz² is −0.12, with z along the axis of Vzz. These counts move charge from anions to cations, so they compare only between sites with like neighbours, and to about 0.03 electron. A positive imbalance makes Vzz more positive, but uneven p orbitals, which aren't counted, often outweigh it."]}, "run_times": {"this_property": ["r²SCAN single point with electric field gradients, 2 runs (6 atoms, spin-polarised): 36 s (13×13×13 k-mesh) and 60 s (16×16×16 k-mesh) on 4 vCPUs (AMD EPYC).", "r²SCAN single point (6 atoms, 1,024 k-points, spin-polarised): 24 s on 4 vCPUs (AMD EPYC).", "Together these used 8.0 vCPU-minutes."]}}